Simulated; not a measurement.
{"formula": "Rh3Zn2Al", "space_group": "Cmmm", "property": "electric field gradients and quadrupole couplings", "method": {"name": "r²SCAN", "program": "dft", "known_error": "In our tests on 74 crystals, 83 quadrupole couplings of various elements lay typically 10% from the measured ones, and within 25% four times in five, though small ones can be far off."}, "notes": ["The gradients are for atoms at rest. Vzz is the tensor's principal value of largest size. A coupling is the size of eQVzz/h, for the isotope's tabulated quadrupole moment Q (Stone, IAEA, INDC(NDS)-0833, 2021). A site's number counts its element's sites in the structure's order."], "caution": "Some of these results are doubtful; see the notes after them.", "values": {"sites": {"Rh1": {"Vzz_1e21_V_per_m2": 1.33, "asymmetry": 0.12}, "Rh2": {"Vzz_1e21_V_per_m2": -0.86, "asymmetry": 0.55}, "Zn1": {"Vzz_1e21_V_per_m2": -0.73, "asymmetry": 0.8, "isotope": "67Zn", "quadrupole_coupling_size_MHz": 2.14, "highest_NQR_line_MHz": 0.585}, "Zn2": {"Vzz_1e21_V_per_m2": 0.22, "asymmetry": 0.06, "isotope": "67Zn", "quadrupole_coupling_size_MHz": 0.658, "highest_NQR_line_MHz": 0.197}, "Zn3": {"Vzz_1e21_V_per_m2": -0.39, "asymmetry": 0.53, "isotope": "67Zn", "quadrupole_coupling_size_MHz": 1.14, "highest_NQR_line_MHz": 0.327}, "Al": {"Vzz_1e21_V_per_m2": 0.06, "asymmetry": 0.79, "Vzz_axis": "along a", "isotope": "27Al", "quadrupole_coupling_size_MHz": 0.228, "highest_NQR_line_MHz": 0.063}}}, "structure": {"cell": {"a": 4.212, "b": 12.633, "c": 5.969}, "sites": [["Rh", "4k", 0, 0, 0.2523], ["Rh", "8n", 0, 0.332, 0.2543], ["Zn", "2b", 0.5, 0, 0], ["Zn", "2c", 0.5, 0, 0.5], ["Zn", "4i", 0, 0.1666, 0], ["Al", "4j", 0, 0.1656, 0.5]], "relaxed_in": "r²SCAN", "starting_structure": "a calculated one from the Alexandria database"}, "ground_state": {"method": "r²SCAN", "program": "dft", "energy_above_hull_meV_per_atom": 0, "magnetic_order": "none"}, "notes_on_the_results": {"notes": ["At Al, a coarser mesh of k-points changes the gradient by 16%.", "By Löwdin's projections, Al's p orbital along the axis of Vzz holds 0.78 electrons, and the two across it 0.80 each on average. These counts move charge from anions to cations, so they compare only between sites with like neighbours, and to about 0.03 electron. In our tests an imbalance of under 0.2 electron followed the gradient poorly.", "At Rh1, Rh2, Zn1, Zn2 and Zn3, a coarser mesh of k-points may change the gradient by up to a quarter, or by 0.04 × 10²¹ V/m² where it is small.", "Where the asymmetry is near 1, Vzz's sign and axis say little."]}, "run_times": {"this_property": ["r²SCAN single point with electric field gradients (12 atoms, 1,200 k-points): 18 s on 16 vCPUs (AMD EPYC).", "r²SCAN single point with electric field gradients (12 atoms, 540 k-points): 27 s on 4 vCPUs (AMD EPYC).", "r²SCAN single point (12 atoms, 540 k-points): 39 s on 4 vCPUs (AMD EPYC).", "Together these used 9.2 vCPU-minutes."]}}